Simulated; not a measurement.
{"formula": "SrAg2ZrF8", "space_group": "Pmmm", "property": "Bader charges", "method": {"name": "r²SCAN, with Bader's analysis of the density", "program": "our DFT code", "known_error": "In our tests on over 100 crystals, our DFT code's and VASP's mean charges of an element differed by 0.01 e in the median, and by about 0.3 e at most, in perchlorates, where our DFT code's match a calculation with all the electrons."}, "notes": ["A Bader charge is not an oxidation state: in a salt it's usually smaller, and in an alloy it also counts how the atoms share the space.", "Our own script averages the atoms' charges, and gives any maximum of the density on a bond between two like atoms of a non-metal or metalloid to those atoms.", "The remaining notes are on the crystal's structure and ground state.", "r²SCAN puts Cu's and Ag's filled d levels too high, so such a compound's gap is typically 1 to 2 eV too narrow, and can close."], "values": {"mean_charges_e": {"Ag": 0.82, "Sr": 1.72, "Zr": 2.9, "F": -0.78}, "mean_basin_volumes_Å3": {"Ag": 19.6, "Sr": 16.2, "Zr": 9.8, "F": 13.7}}, "structure": {"cell": {"a": 3.824, "b": 5.863, "c": 7.816}, "sites": [["Ag", "2q", 0, 0, 0.2437], ["Sr", "1f", 0.5, 0.5, 0], ["Zr", "1h", 0.5, 0.5, 0.5], ["F", "2m", 0, 0.2518, 0], ["F", "2n", 0, 0.3037, 0.5], ["F", "4v", 0.5, 0.285, 0.2909]], "relaxed_in": "r²SCAN", "starting_structure": "a calculated one from the Alexandria database"}, "ground_state": {"method": "r²SCAN", "program": "our DFT code", "energy_above_hull_meV_per_atom": 70, "magnetic_order": "none"}, "run_times": {"this_property": ["Our DFT code, r²SCAN single point with Bader charges (12 atoms, 240 k-points): 16 s on 4 vCPUs (AMD EPYC)."]}}